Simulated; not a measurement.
{"formula": "C16H12O2S9", "space_group": "P-1", "property": "electric field gradients and quadrupole couplings", "method": {"name": "r²SCAN+rVV10", "program": "dft", "known_error": "In our tests on 74 crystals, 83 quadrupole couplings of various elements lay typically 10% from the measured ones, and within 25% four times in five, though small ones can be far off."}, "notes": ["The gradients are for atoms at rest. Vzz is the tensor's principal value of largest size. A coupling is the size of eQVzz/h, for the isotope's tabulated quadrupole moment Q (Stone, IAEA, INDC(NDS)-0833, 2021). A site's number counts its element's sites in the structure's order.", "Our tests had no ²H. Where water or a CH₃, NH₃ or NH₄ group turns, a measured coupling is an average, and can be far smaller."], "caution": "Some of these results are doubtful; see the notes after them.", "values": {"sites": {"C1": {"Vzz_1e21_V_per_m2": 2.95, "asymmetry": 0.46}, "C2": {"Vzz_1e21_V_per_m2": 1.76, "asymmetry": 0.13}, "C3": {"Vzz_1e21_V_per_m2": 1.85, "asymmetry": 0.26}, "C4": {"Vzz_1e21_V_per_m2": 2.51, "asymmetry": 0.36}, "C5": {"Vzz_1e21_V_per_m2": 4.71, "asymmetry": 0.25}, "C6": {"Vzz_1e21_V_per_m2": 2.48, "asymmetry": 0.4}, "C7": {"Vzz_1e21_V_per_m2": 2.29, "asymmetry": 0.1}, "C8": {"Vzz_1e21_V_per_m2": -2.55, "asymmetry": 0.18}, "C9": {"Vzz_1e21_V_per_m2": 2.41, "asymmetry": 0.54}, "C10": {"Vzz_1e21_V_per_m2": 2.14, "asymmetry": 0.12}, "C11": {"Vzz_1e21_V_per_m2": 1.7, "asymmetry": 0.32}, "C12": {"Vzz_1e21_V_per_m2": 1.75, "asymmetry": 0.42}, "C13": {"Vzz_1e21_V_per_m2": 2.48, "asymmetry": 0.67}, "C14": {"Vzz_1e21_V_per_m2": 2.89, "asymmetry": 0.2}, "C15": {"Vzz_1e21_V_per_m2": -3.15, "asymmetry": 0.85}, "C16": {"Vzz_1e21_V_per_m2": -1.67, "asymmetry": 0.95}, "H1": {"Vzz_1e21_V_per_m2": 2.68, "asymmetry": 0.07, "isotope": "2H", "quadrupole_coupling_size_MHz": 0.185, "highest_NQR_line_MHz": 0.142}, "H2": {"Vzz_1e21_V_per_m2": 2.67, "asymmetry": 0.03, "isotope": "2H", "quadrupole_coupling_size_MHz": 0.185, "highest_NQR_line_MHz": 0.14}, "H3": {"Vzz_1e21_V_per_m2": 2.6, "asymmetry": 0.01, "isotope": "2H", "quadrupole_coupling_size_MHz": 0.18, "highest_NQR_line_MHz": 0.136}, "H4": {"Vzz_1e21_V_per_m2": 2.61, "asymmetry": 0.04, "isotope": "2H", "quadrupole_coupling_size_MHz": 0.18, "highest_NQR_line_MHz": 0.137}, "H5": {"Vzz_1e21_V_per_m2": 2.86, "asymmetry": 0.08, "isotope": "2H", "quadrupole_coupling_size_MHz": 0.198, "highest_NQR_line_MHz": 0.152}, "H6": {"Vzz_1e21_V_per_m2": 2.96, "asymmetry": 0.06, "isotope": "2H", "quadrupole_coupling_size_MHz": 0.205, "highest_NQR_line_MHz": 0.157}, "H7": {"Vzz_1e21_V_per_m2": 2.67, "asymmetry": 0.03, "isotope": "2H", "quadrupole_coupling_size_MHz": 0.185, "highest_NQR_line_MHz": 0.14}, "H8": {"Vzz_1e21_V_per_m2": 2.6, "asymmetry": 0.08, "isotope": "2H", "quadrupole_coupling_size_MHz": 0.179, "highest_NQR_line_MHz": 0.138}, "H9": {"Vzz_1e21_V_per_m2": 2.73, "asymmetry": 0.03, "isotope": "2H", "quadrupole_coupling_size_MHz": 0.189, "highest_NQR_line_MHz": 0.143}, "H10": {"Vzz_1e21_V_per_m2": 2.7, "asymmetry": 0.02, "isotope": "2H", "quadrupole_coupling_size_MHz": 0.187, "highest_NQR_line_MHz": 0.141}, "H11": {"Vzz_1e21_V_per_m2": 2.83, "asymmetry": 0.04, "isotope": "2H", "quadrupole_coupling_size_MHz": 0.195, "highest_NQR_line_MHz": 0.149}, "H12": {"Vzz_1e21_V_per_m2": 2.73, "asymmetry": 0.04, "isotope": "2H", "quadrupole_coupling_size_MHz": 0.189, "highest_NQR_line_MHz": 0.143}, "O1": {"Vzz_1e21_V_per_m2": 15.6, "asymmetry": 0.45, "Vzz_axis": "at 33° to its shortest bond (to C)", "isotope": "17O", "quadrupole_coupling_size_MHz": 9.67, "highest_NQR_line_MHz": 2.8}, "O2": {"Vzz_1e21_V_per_m2": -14.2, "asymmetry": 0.12, "Vzz_axis": "at 90° to its shortest bond (to C)", "isotope": "17O", "quadrupole_coupling_size_MHz": 8.82, "highest_NQR_line_MHz": 2.64}, "S1": {"Vzz_1e21_V_per_m2": -23.0, "asymmetry": 0.83, "isotope": "33S", "quadrupole_coupling_size_MHz": 38.6, "highest_NQR_line_MHz": 21.4}, "S2": {"Vzz_1e21_V_per_m2": -24.7, "asymmetry": 0.76, "isotope": "33S", "quadrupole_coupling_size_MHz": 41.4, "highest_NQR_line_MHz": 22.6}, "S3": {"Vzz_1e21_V_per_m2": -23.1, "asymmetry": 0.8, "isotope": "33S", "quadrupole_coupling_size_MHz": 38.8, "highest_NQR_line_MHz": 21.4}, "S4": {"Vzz_1e21_V_per_m2": -23.7, "asymmetry": 0.79, "isotope": "33S", "quadrupole_coupling_size_MHz": 39.8, "highest_NQR_line_MHz": 21.9}, "S5": {"Vzz_1e21_V_per_m2": 15.7, "asymmetry": 0.38, "isotope": "33S", "quadrupole_coupling_size_MHz": 26.4, "highest_NQR_line_MHz": 13.5}, "S6": {"Vzz_1e21_V_per_m2": -22.8, "asymmetry": 0.82, "isotope": "33S", "quadrupole_coupling_size_MHz": 38.3, "highest_NQR_line_MHz": 21.2}, "S7": {"Vzz_1e21_V_per_m2": -25.5, "asymmetry": 0.69, "isotope": "33S", "quadrupole_coupling_size_MHz": 42.7, "highest_NQR_line_MHz": 23.0}, "S8": {"Vzz_1e21_V_per_m2": -22.4, "asymmetry": 0.85, "isotope": "33S", "quadrupole_coupling_size_MHz": 37.7, "highest_NQR_line_MHz": 21.0}, "S9": {"Vzz_1e21_V_per_m2": -25.2, "asymmetry": 0.68, "isotope": "33S", "quadrupole_coupling_size_MHz": 42.4, "highest_NQR_line_MHz": 22.8}}}, "structure": {"cell": {"a": 6.482, "b": 9.914, "c": 15.972, "alpha": 105.18, "beta": 96.19, "gamma": 98.21}, "sites": [["C", "2i", 0.0128, 0.3575, 0.3973], ["C", "2i", 0.044, 0.1396, 0.2473], ["C", "2i", 0.0942, 0.6276, 0.9241], ["C", "2i", 0.1287, 0.3609, 0.8144], ["C", "2i", 0.1471, 0.368, 0.7217], ["C", "2i", 0.1671, 0.981, 0.1137], ["C", "2i", 0.1801, 0.8676, 0.0466], ["C", "2i", 0.1968, 0.9498, 0.3937], ["C", "2i", 0.2033, 0.4277, 0.3677], ["C", "2i", 0.2067, 0.9019, 0.4672], ["C", "2i", 0.2553, 0.1818, 0.2584], ["C", "2i", 0.3053, 0.6687, 0.9343], ["C", "2i", 0.341, 0.3975, 0.8731], ["C", "2i", 0.3597, 0.8152, 0.4699], ["C", "2i", 0.371, 0.2866, 0.6188], ["C", "2i", 0.4637, 0.7977, 0.398], ["H", "2i", -0.0047, 0.3325, 0.6788], ["H", "2i", 0.06, 0.3319, 0.4581], ["H", "2i", 0.0553, 0.2534, 0.8128], ["H", "2i", 0.1024, 0.5712, 0.5922], ["H", "2i", 0.0947, 0.0174, 0.3746], ["H", "2i", 0.11, 0.9289, 0.5181], ["H", "2i", 0.1612, 0.4605, 0.3088], ["H", "2i", 0.2141, 0.4754, 0.7211], ["H", "2i", 0.2837, 0.5205, 0.4205], ["H", "2i", 0.3238, 0.391, 0.9391], ["H", "2i", 0.3995, 0.7691, 0.5226], ["H", "2i", 0.4421, 0.3236, 0.8455], ["O", "2i", 0.2895, 0.2735, 0.6908], ["O", "2i", 0.3143, 0.3612, 0.5745], ["S", "2i", 0.0447, 0.2517, 0.0139], ["S", "2i", 0.0627, 0.5312, 0.1419], ["S", "2i", 0.0748, 0.9837, 0.8534], ["S", "2i", 0.1348, 0.8045, 0.6828], ["S", "2i", 0.374, 0.8901, 0.3279], ["S", "2i", 0.3857, 0.11, 0.1705], ["S", "2i", 0.403, 0.3177, 0.3453], ["S", "2i", 0.4174, 0.8319, 0.0109], ["S", "2i", 0.4807, 0.5725, 0.88]], "relaxed_in": "r²SCAN+rVV10", "starting_structure": "a measured one from the Crystallography Open Database"}, "ground_state": {"method": "r²SCAN+rVV10", "program": "dft", "energy_above_hull_meV_per_atom": 236, "magnetic_order": "none"}, "notes_on_the_results": {"notes": ["By Löwdin's projections, O1's p orbital along the axis of Vzz holds 1.27 electrons, and the two across it 1.71 each on average; O2's p orbital along the axis of Vzz holds 1.81 electrons, and the two across it 1.48 each on average. These counts move charge from anions to cations, so they compare only between sites with like neighbours, and to about 0.03 electron. In our tests such counts followed large changes of a gradient, but not always those of about 10%.", "Where the asymmetry is near 1, Vzz's sign and axis say little.", "The remaining notes are on the crystal's structure and ground state.", "In our tests on crystals of molecules, so narrow a gap in r²SCAN+rVV10 was typically 25 to 40% narrower than HSE06's, which may itself be too narrow."]}, "run_times": {"this_property": ["r²SCAN+rVV10 single point with electric field gradients (78 atoms, 48 k-points): 1.7 min on 16 vCPUs (Intel Xeon).", "r²SCAN+rVV10 single point (78 atoms, 48 k-points): 73 s on 16 vCPUs (Intel Xeon).", "Together these used 47 vCPU-minutes."]}}